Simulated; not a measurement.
{"formula": "CaCuScSeS2", "space_group": "Cmcm", "property": "Seebeck coefficient against doping and temperature", "of": {"carriers": "electrons"}, "method": {"name": "Boltzmann equation at a constant relaxation time, on HSE06's bands with spin–orbit coupling, as our own script fitted them to its levels and r²SCAN's", "program": "The DFT code and BoltzTraP2 26.3.1", "known_error": "In our tests on 16 doped crystals with gaps under 1 eV in r²SCAN, it missed 66 measured coefficients by 20 μV/K in the median, and nine in ten by under 70. Our checks add no k-points between the lines that a note describes, so a value can occasionally be off by several times what they show, above all where many bands cross near an edge, as in a supercell."}, "notes": ["Each mass is that of one parabolic band with as many electrons and the same conductivity or Seebeck coefficient.", "The values without an axis are for grains of all orientations side by side.", "While one sign of carrier conducts, the coefficient depends on how the relaxation time changes with energy, and not on its length. The second set of values has scattering in proportion to the density of states, which in doped crystals missed measurements by more, nearly always falling short, and sometimes had the wrong sign.", "The highest power factor is sought among the dopings of 10¹⁷ to 10²¹ per cm³ that give the coefficient the carriers' own sign, and leave the Fermi level within 0.5 eV of the gap.", "Doping only moves the Fermi level in the static crystal's bands, which is crude at 10²¹ per cm³. Phonon drag and polarons are left out, and whether the crystal can be so doped or so heated isn't calculated.", "The remaining notes are on the crystal's structure and ground state.", "r²SCAN puts Cu's and Ag's filled d levels too high, so such a compound's gap is typically 0.6 to 1.1 eV too narrow, and can close."], "structure": {"cell": {"a": 3.777, "b": 12.76, "c": 10.043}, "sites": [["Ca", "4c", 0, 0.2313, 0.25], ["Cu", "4c", 0, 0.5256, 0.25], ["Sc", "4a", 0, 0, 0], ["Se", "4c", 0, 0.9073, 0.25], ["S", "8f", 0, 0.3691, 0.5677]], "relaxed_in": "r²SCAN", "starting_structure": "a calculated one from the Open Quantum Materials Database"}, "values": {"net_doping_per_cm3": [1e+18, 1e+19, 1e+20, 1e+21], "seebeck_coefficient_microvolt_per_K": {"300 K": [-486, -291, -120, -36], "600 K": [-582, -384, -198, -68], "900 K": [-640, -443, -251, -98]}, "seebeck_coefficient_with_scattering_by_density_of_states_microvolt_per_K": {"300 K": [-440, -246, -82, -14], "600 K": [-526, -329, -144, -29], "900 K": [-577, -380, -189, -46]}, "seebeck_coefficient_by_axis_microvolt_per_K": {"a": {"300 K": [-487, -292, -122, -41], "600 K": [-587, -390, -204, -76], "900 K": [-649, -451, -260, -106]}, "b": {"300 K": [-490, -294, -119, -12], "600 K": [-572, -375, -184, -32], "900 K": [-616, -418, -223, -53]}, "c": {"300 K": [-479, -284, -113, -28], "600 K": [-571, -374, -188, -54], "900 K": [-627, -430, -238, -88]}}, "conductivity_over_relaxation_time_1e18_per_ohm_m_s": {"300 K": [0.036, 0.36, 3.5, 29], "600 K": [0.034, 0.34, 3.4, 28], "900 K": [0.033, 0.32, 3.2, 27]}, "conductivity_over_relaxation_time_by_axis_1e18_per_ohm_m_s": {"a": {"300 K": [0.07, 0.7, 6.9, 65], "600 K": [0.068, 0.68, 6.8, 64], "900 K": [0.067, 0.67, 6.6, 62]}, "b": {"300 K": [0.018, 0.18, 1.8, 9.8], "600 K": [0.017, 0.17, 1.6, 9.2], "900 K": [0.015, 0.15, 1.4, 8.4]}, "c": {"300 K": [0.02, 0.2, 1.9, 13], "600 K": [0.018, 0.18, 1.7, 12], "900 K": [0.016, 0.16, 1.6, 12]}}, "undoped_seebeck_coefficient_microvolt_per_K": {"900 K": -7}, "undoped_seebeck_coefficient_with_scattering_by_density_of_states_microvolt_per_K": {"900 K": -244}, "undoped_seebeck_coefficient_by_axis_microvolt_per_K": {"a": {"900 K": -151}, "b": {"900 K": -737}, "c": {"900 K": 517}}, "undoped_conductivity_over_relaxation_time_1e18_per_ohm_m_s": {"900 K": 0.00026}, "undoped_conductivity_over_relaxation_time_by_axis_1e18_per_ohm_m_s": {"a": {"900 K": 0.00048}, "b": {"900 K": 7.2e-05}, "c": {"900 K": 0.00023}}, "undoped_carriers_of_each_sign_per_cm3": {"900 K": 4100000000000000.0}, "fermi_level_above_the_conduction_band_bottom_eV": {"300 K": [-0.08, -0.02, 0.07, 0.32], "600 K": [-0.22, -0.1, 0.04, 0.31], "900 K": [-0.38, -0.2, -0.01, 0.29]}, "conductivity_mass_in_electron_masses": {"300 K": [0.79, 0.79, 0.81, 0.96], "600 K": [0.82, 0.82, 0.84, 0.99], "900 K": [0.87, 0.87, 0.88, 1.0]}, "seebeck_mass_in_electron_masses": {"300 K": [0.95, 0.95, 0.97, 1.2], "600 K": [0.99, 0.99, 1.0, 1.2], "900 K": [1.0, 1.0, 1.1, 1.2]}, "highest_power_factor_over_relaxation_time_1e10_W_per_m_K2_s": {"300 K": 5.0, "600 K": 15, "900 K": 28}, "doping_at_that_power_factor_per_cm3": {"300 K": 9e+19, "600 K": 3e+20, "900 K": 5e+20}, "seebeck_coefficient_at_that_power_factor_microvolt_per_K": {"300 K": -129, "600 K": -119, "900 K": -132}, "gap_of_these_bands_eV": 1.64}, "ground_state": {"method": "r²SCAN", "program": "dft", "energy_above_hull_meV_per_atom": 33, "magnetic_order": "none"}, "notes_on_the_results": {"notes": ["The bands are r²SCAN's, corrected by a fit to HSE06's own levels at 39 k-points. Near the edges the fit misses a point that is left out of it by about 2 meV, on average.", "The bands have a gap of 1.64 eV, against a gap of 1.00 eV in r²SCAN with spin–orbit coupling.", "Within 0.3 eV of their bottom, the conduction bands have minima at the zone-boundary point k = (0, 1, 0) (one valley). Here k is in the reciprocal axes of the conventional cell. Valleys with a barrier of under 15 meV between them count as one. Where two bands cross, the interpolation can make the crossing look like a valley.", "The sums count the calculated bands' states within 1.2 eV of the band edges, with BoltzTraP2's limit on the Fermi function's argument (fd._FD_XMAX) set to 60. For the second set, our script finds the mean squared velocity at each energy in bins of 0.005 meV, on up to eight randomly shifted k-meshes.", "BoltzTraP2 interpolated the bands from 697 k-points that symmetry leaves distinct, and misses further points near the edges by about 1 meV. The crystal's lattice planes lie up to 10.0 Å apart, so each k-point near a band edge was put on a line of 16 across the zone, at right angles to those planes. As a check, the sums were repeated with lines of half as many, and with a Fourier series that is smoother from one line to the next, each time with other random shifts. That changes the given tables of Seebeck coefficients and conductivities by 2% or less, with a coefficient's size taken as at least 86 μV/K and at most 500.", "The undoped values hang on the gap, and the coefficient above all on the assumption that electrons and holes have the same relaxation time. At 900 K they hold only for a perfect crystal, since a real one's defects can outnumber so few carriers. At 300 and 600 K so few carriers cross the gap that they aren't given."]}, "run_times": {"this_property": ["r²SCAN+SOC single point with band energies, 5 runs (12 atoms, 48 k-points): from 9 s (bands at 4 k-points) to 40 s (bands at 70 k-points) on 16 vCPUs, summing to 1.9 min.", "Gaussian-process model of a hybrid's correction to the bands, 3 runs: 1 s each on 4 vCPUs (AMD EPYC), summing to 3 s.", "HSE06+SOC single point with band energies, 2 runs (12 atoms, 20 k-points, light settings): 57 s (bands at 12 k-points) and 2.8 min (bands at 18 k-points) on 16 vCPUs.", "r²SCAN+SOC single point with band energies, 6 runs (12 atoms, 48 k-points): from 64 s (bands at 90 k-points) to 90 s (bands at 91 k-points) on 16 vCPUs (Intel Xeon), summing to 7.3 min.", "BoltzTraP2, band interpolation and Boltzmann transport, 3 runs (12 atoms, 8 bands): from 10 s (369 irreducible k-points) to 12 s (697 irreducible k-points) on 4 vCPUs (AMD EPYC), summing to 34 s.", "BoltzTraP2, band interpolation and search for valleys (12 atoms, 8 bands, 162 irreducible k-points): 3 s on 4 vCPUs (AMD EPYC).", "Together these used 3.5 vCPU-hours."]}}